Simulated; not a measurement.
{"formula": "CaMnRhSi2", "space_group": "I-4m2", "property": "electric field gradients and quadrupole couplings", "method": {"name": "r²SCAN", "program": "dft", "known_error": "In our tests on 74 crystals, none a known magnet or with a U, 83 quadrupole couplings lay typically 10% from the measured ones, but small ones can be far off, and in four salts with nearly degenerate d orbitals Fe's Mössbauer splittings were mostly 1.6 to 3 times too large."}, "notes": ["The gradients are for atoms at rest. Vzz is the tensor's principal value of largest size. A coupling is the size of eQVzz/h, for the isotope's tabulated quadrupole moment Q (Stone, IAEA, INDC(NDS)-0833, 2021).", "The gradients are those of the magnetic state, whose order, uneven filling of the orbitals or slight distortion can give a site a gradient or an asymmetry that the structure's symmetry forbids. Where it makes a site's atoms differ, the largest is given. An NQR line leaves out the hyperfine field of that order, which would split it.", "The remaining notes are on the crystal's structure and ground state.", "r²SCAN can give a metal moments that are too large, or that the real one lacks, and can choose the wrong order."], "caution": "Some of these results are doubtful; see the notes after them.", "values": {"sites": {"Ca": {"Vzz_1e21_V_per_m2": -1.3, "asymmetry": 0.0, "isotope": "43Ca", "quadrupole_coupling_size_MHz": 1.28, "highest_NQR_line_MHz": 0.275}, "Mn": {"Vzz_1e21_V_per_m2": 1.18, "asymmetry": 0.0, "Vzz_axis": "along c", "isotope": "55Mn", "quadrupole_coupling_size_MHz": 9.39, "highest_NQR_line_MHz": 2.82}, "Rh": {"Vzz_1e21_V_per_m2": 0.85, "asymmetry": 0.0}, "Si": {"Vzz_1e21_V_per_m2": -1.69, "asymmetry": 0.88}}}, "structure": {"cell": {"a": 4.009, "c": 10.345}, "sites": [["Ca", "2a", 0, 0, 0], ["Mn", "2c", 0, 0.5, 0.25], ["Rh", "2d", 0, 0.5, 0.75], ["Si", "4e", 0, 0, 0.3797]], "relaxed_in": "r²SCAN", "starting_structure": "a calculated one, made by putting other elements into a structure from the Materials Project or the Crystallography Open Database and relaxing it with the learned potential PET-OMat"}, "ground_state": {"method": "r²SCAN", "program": "dft", "energy_above_hull_meV_per_atom": 28, "magnetic_order": "ferromagnetic"}, "notes_on_the_results": {"notes": ["By Löwdin's projections, Mn's d orbitals hold 5.72 electrons, and dxy + dx²−y² − (dxz + dyz)/2 − dz² is −0.01, with z along the axis of Vzz. These counts move charge from anions to cations, so they compare only between sites with like neighbours, and to about 0.03 electron. A positive imbalance makes Vzz more positive, but uneven p orbitals, which aren't counted, often outweigh it.", "At Ca, Rh and Si, a coarser mesh of k-points may change the gradient by up to a quarter, or by 0.04 × 10²¹ V/m² where it is small.", "Where the asymmetry is near 1, Vzz's sign and axis say little."]}, "run_times": {"this_property": ["r²SCAN single point with electric field gradients (5 atoms, 4,800 k-points, spin-polarised): 49 s on 16 vCPUs (AMD EPYC).", "r²SCAN single point with electric field gradients (5 atoms, 2,304 k-points, spin-polarised): 89 s on 4 vCPUs (AMD EPYC).", "r²SCAN single point (5 atoms, 12×12×12 k-mesh, spin-polarised): 78 s on 4 vCPUs (AMD EPYC).", "Together these used 24 vCPU-minutes."]}}